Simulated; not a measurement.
{"material": "amorphous As₃₂Ge₃₀Te₃₈", "family": "infrared chalcogenide glasses", "design": {"base": "As", "second": "Ge", "second_percent": 30, "third": "Te", "third_percent": 38, "fourth": null, "fourth_percent": 0}, "nominal_atomic_percent": {"As": 32.0, "Ge": 30.0, "Te": 38.0}, "method": "One cell of this glass, which learned potentials quenched from the melt and DFT then relaxed. One cell's values scatter about the glass's. The melts were cooled under a load, which was chosen to bring six trial glasses near their measured densities. So fast a quench leaves more disorder than a real glass has, and the composition may really crystallise or unmix. VASP then calculated the cells in r²SCAN+rVV10 at one k-point, without spin. A cell counts as relaxed if no force is over 0.15 eV/Å. A learned potential proposes how the ions follow a strain or a field, and directions in which it slides are pinned. That can leave one cell's modulus a fifth too high. The moduli are Voigt's averages, an upper bound. Neighbours are counted within 0.4 Å of the sum of their covalent radii but not across four-membered rings, and their means are over the atoms. The mean bond length averages each kind of bond's median. The formation energy is from the elements' crystals and molecules, whose runs had their own cutoff and k-meshes, with no correction. The electrons' responses are plain r²SCAN's. The spectrum is of independent electrons on a finer mesh, with the empty bands raised by HSE06's shift. Tauc's line is fitted where α is 100,000 to 400,000 per cm. The index is at 1550 nm, from that spectrum alone. The index leaves out the defects' absorption, below the Tauc gap or under 0.25 eV in r²SCAN. A nearly gapless cell's index can be a fifth from the others'.", "check_against_measurements": {"summary": "Against measurements on chalcogenide films and glasses, this method's mean error, and its root-mean-square error in a change, were: density 3% low and 4% (32 cases, and 1 with no value); Young's modulus 14% low and 20% (32 cases); index 7% high and 11% (18 cases); dielectric constant κ 4% high and 24% (8 cases, and 2 with no value); Tauc gap 22% low and 29% (27 cases). Over amorphous materials of all sorts, they were 1% high and 2% for 50 bond lengths, and 1% high and 13% for 53 coordination numbers. Between like materials the Tauc gap did no better than predicting no change. There were too few cases to judge dielectric constant κ. No formation energy or thermal conductivity was compared.", "properties": {"density": {"bar": "met", "least_change_taken_as_resolved": "10%"}, "Young's modulus": {"bar": "missed, with an error in a change of 20%, against a bar of 13% and 44% for predicting no change", "least_change_taken_as_resolved": "22%"}, "refractive index": {"bar": "missed, with an error in a change of 11%, against a bar of 3.5% and 22% for predicting no change", "least_change_taken_as_resolved": "13%"}, "mean bond length": {"bar": "missed, with an error in a change of 2.7% among films, against a bar of 2% and 22% for predicting no change", "least_change_taken_as_resolved": "4%"}, "mean coordination number": {"bar": "missed, with an error in a change of 13% (15% among films), against a bar of 10% and 69% for predicting no change", "least_change_taken_as_resolved": "17%"}}, "failed": {"Tauc gap, between like materials": "an error in a change of 29%, against a bar of 9% and 24% for predicting no change"}}, "atoms_in_the_cell": {"As": 32, "Ge": 30, "Te": 38}, "density_g_per_cm3": 5.301, "youngs_modulus_gpa": 26.679, "mean_coordination": 2.92, "mean_bond_length_angstrom": 2.583, "formation_energy_ev_per_atom": 0.078, "bulk_modulus_gpa": 20.693, "shear_modulus_gpa": 10.38, "failures": [], "structure_from_the_learned_potential": {"cubic_cell_side_angstrom": 14.307, "positions_angstrom": {"As": [[8.495, 11.803, 3.01], [8.985, 11.253, 12.33], [0.601, 3.187, 8.466], [4.153, 2.618, 12.216], [13.987, 4.577, 6.535], [1.831, 7.936, 11.612], [0.892, 9.124, 9.654], [0.619, 11.393, 10.507], [3.648, 9.601, 3.747], [7.225, 11.166, 5.059], [2.031, 1.131, 6.128], [12.095, 9.917, 1.876], [5.134, 6.844, 12.849], [9.816, 14.097, 6.014], [7.089, 10.177, 13.557], [9.413, 2.098, 6.778], [12.851, 1.843, 4.456], [8.079, 0.93, 13.134], [10.306, 9.595, 7.618], [6.489, 0.254, 11.371], [12.851, 1.867, 8.422], [14.297, 11.13, 12.903], [6.595, 12.291, 0.561], [1.203, 7.168, 0.846], [13.622, 14.256, 9.79], [8.857, 13.03, 14.053], [8.965, 7.41, 5.387], [10.771, 3.132, 4.998], [9.194, 5.702, 7.196], [3.538, 4.953, 12.701], [1.386, 11.6, 5.356], [4.117, 3.533, 7.911]], "Ge": [[14.213, 4.027, 3.736], [3.183, 5.655, 8.478], [7.624, 13.06, 6.591], [9.897, 7.426, 8.811], [2.156, 5.675, 10.751], [1.792, 1.386, 12.251], [7.071, 5.854, 11.772], [12.518, 13.82, 3.531], [13.907, 0.891, 6.444], [1.732, 9.602, 0.174], [13.804, 5.786, 13.833], [3.845, 5.883, 4.494], [4.19, 8.179, 11.012], [9.087, 14.135, 3.62], [2.965, 12.305, 10.583], [2.626, 5.168, 0.705], [11.53, 5.15, 6.318], [12.902, 8.717, 10.394], [6.836, 6.984, 1.538], [13.596, 0.592, 12.212], [4.82, 11.584, 4.635], [12.503, 7.643, 2.831], [1.945, 13.784, 4.29], [11.378, 7.17, 4.939], [5.253, 13.732, 13.354], [10.03, 7.135, 13.481], [9.702, 3.28, 2.595], [7.143, 2.385, 5.801], [7.963, 12.717, 10.658], [9.834, 1.548, 11.564]], "Te": [[0.645, 3.508, 0.751], [10.733, 0.701, 1.79], [12.753, 8.932, 13.003], [7.345, 1.816, 3.212], [4.29, 13.685, 3.218], [6.793, 3.952, 10.014], [8.97, 8.93, 0.94], [0.304, 10.721, 2.209], [12.019, 6.372, 9.86], [2.69, 13.177, 13.151], [9.567, 3.855, 10.415], [0.736, 7.082, 3.433], [7.271, 11.369, 8.555], [13.597, 12.593, 6.584], [4.203, 9.784, 1.209], [12.314, 12.853, 13.21], [4.879, 1.752, 0.266], [10.743, 10.815, 4.067], [12.594, 8.827, 6.523], [8.204, 5.08, 14.019], [2.313, 3.053, 4.372], [5.735, 4.667, 6.202], [11.404, 10.713, 9.671], [8.242, 8.018, 10.829], [11.89, 2.439, 12.893], [1.093, 6.688, 7.153], [0.498, 0.115, 2.235], [4.972, 10.545, 11.525], [10.064, 14.051, 9.713], [4.764, 4.816, 2.147], [11.663, 5.8, 1.201], [3.535, 11.711, 6.939], [1.913, 0.612, 9.667], [5.796, 0.568, 7.049], [0.149, 4.105, 10.936], [4.781, 7.696, 8.522], [5.604, 8.021, 4.432], [8.163, 5.644, 3.588]]}}, "structure_relaxed_by_dft": {"cubic_cell_side_angstrom": 14.346, "positions_angstrom": {"As": [[8.459, 11.778, 2.988], [8.903, 11.445, 12.372], [0.546, 3.206, 8.522], [4.205, 2.708, 12.295], [14.061, 4.566, 6.557], [1.906, 8.044, 11.665], [0.991, 9.216, 9.678], [0.5, 11.435, 10.55], [3.723, 9.624, 3.664], [7.298, 11.157, 5.076], [2.126, 1.076, 6.214], [11.917, 9.879, 1.865], [5.301, 7.019, 12.942], [9.825, 14.125, 5.958], [6.92, 10.32, 13.434], [9.43, 2.072, 6.743], [12.971, 1.751, 4.527], [7.897, 1.129, 12.998], [10.312, 9.565, 7.649], [6.322, 0.346, 11.279], [12.86, 1.841, 8.493], [14.243, 11.139, 12.968], [6.531, 12.389, 0.488], [1.173, 7.185, 0.871], [13.557, 14.328, 9.961], [8.746, 13.319, 13.986], [8.965, 7.352, 5.459], [10.873, 3.064, 5.002], [9.262, 5.644, 7.274], [3.677, 5.029, 12.774], [1.431, 11.563, 5.313], [4.224, 3.572, 8.036]], "Ge": [[14.346, 3.841, 3.709], [3.208, 5.683, 8.576], [7.654, 13.082, 6.596], [9.944, 7.411, 8.886], [2.231, 5.731, 10.857], [1.745, 1.481, 12.546], [7.106, 5.858, 11.772], [12.751, 13.781, 3.483], [14.025, 0.816, 6.549], [1.586, 9.703, 0.227], [13.82, 5.756, 13.864], [3.934, 5.943, 4.473], [4.29, 8.277, 11.105], [9.134, 14.107, 3.559], [2.803, 12.447, 10.638], [2.653, 5.187, 0.704], [11.587, 5.108, 6.328], [13.023, 8.732, 10.354], [6.984, 6.996, 1.573], [13.533, 0.526, 12.437], [4.906, 11.589, 4.629], [12.384, 7.617, 2.817], [1.998, 13.791, 4.34], [11.376, 7.139, 4.982], [5.178, 13.832, 13.36], [10.085, 6.98, 13.583], [9.832, 3.206, 2.574], [7.15, 2.336, 5.752], [7.912, 12.865, 10.644], [9.75, 1.708, 11.498]], "Te": [[0.69, 3.486, 0.694], [10.905, 0.597, 1.808], [12.807, 8.892, 12.967], [7.438, 1.785, 3.135], [4.369, 13.722, 3.251], [6.677, 4.057, 9.855], [9.07, 8.787, 0.986], [0.108, 10.851, 2.204], [12.126, 6.384, 9.852], [2.643, 13.191, 13.246], [9.55, 3.952, 10.271], [0.595, 7.133, 3.414], [7.394, 11.388, 8.568], [13.819, 12.529, 6.804], [4.124, 10.009, 1.131], [12.102, 12.745, 13.148], [4.775, 1.758, 0.323], [10.732, 10.851, 4.053], [12.592, 8.873, 6.515], [8.243, 4.943, 13.994], [2.435, 3.048, 4.537], [5.828, 4.67, 6.228], [11.47, 10.737, 9.673], [8.333, 8.039, 10.926], [11.809, 2.45, 12.946], [1.105, 6.683, 7.242], [0.659, 0.252, 2.263], [5.091, 10.708, 11.446], [10.025, 14.158, 9.74], [4.756, 4.757, 2.166], [11.729, 5.637, 1.244], [3.603, 11.713, 6.917], [1.825, 0.586, 9.874], [5.811, 0.535, 7.055], [0.179, 4.174, 10.991], [4.748, 7.785, 8.563], [5.734, 8.026, 4.224], [8.291, 5.567, 3.618]]}}, "run_times": ["melt and quench on a learned NEP in LAMMPS, and an anneal on PET-MAD-S 1.6, 6 runs (100 atoms): 826 to 1,206 s each on 4 vCPUs (AMD EPYC, Intel Xeon).", "r²SCAN+rVV10 relaxation in VASP, 6 runs (100 atoms): 488 to 1,333 s each on 16 vCPUs (AMD EPYC, Intel Xeon).", "r²SCAN response to a field in VASP, 4 runs (100 atoms): 1,767 to 5,394 s each on 16 vCPUs (AMD EPYC, Intel Xeon).", "r²SCAN+rVV10 force constants in VASP, 4 runs (100 atoms): 415 to 881 s each on 16 vCPUs (AMD EPYC, Intel Xeon).", "r²SCAN+rVV10 elastic constants in VASP, 6 runs (100 atoms): 640 to 1,102 s each on 16 vCPUs (AMD EPYC, Intel Xeon).", "HSE06 levels in VASP, 4 runs (100 atoms): 167 to 262 s each on 16 vCPUs (AMD EPYC, Intel Xeon).", "r²SCAN optical spectrum in VASP, 4 runs (100 atoms): 362 to 626 s each on 16 vCPUs (AMD EPYC, Intel Xeon)."]}